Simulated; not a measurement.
{"step": "BHN(CH3)2* → BN(CH3)2* + H*", "face": "Mo(111)", "about": "Part of a network of reactions for the thermal atomic layer deposition of Mo on itself. The slab was cut from the crystal at rev-vdW-DF2's lattice (a = 3.149 Å), and is 9.7 Å thick, with its lowest 50% of atoms held. In rev-vdW-DF2 its surface energy is 8% above that of the lowest face that was tried, (110). In rev-vdW-DF2's tests of this slab with Cl, CO and an adatom, a finer k-mesh than the energies' moved an energy of adsorption by up to 0.03 eV (1.5%), a wider cell (where the site was the same) by 0.010 eV (0.6%), and more held layers by 0.06 eV (3.7%), where the percentages are of those energies' mean size.", "method": "Plane-wave PAW DFT in our DFT code. rev-vdW-DF2 made the structures and vibrations, from starts that learned potentials proposed, and r²SCAN+rVV10, optB88-vdW and RPBE are single points on those structures. optB88-vdW is close kin to rev-vdW-DF2, so their agreement shows little, and RPBE has no dispersion, so it binds large fragments too weakly. A star marks what is adsorbed. Each fragment is alone in its cell on a clean face, where a film that grows is crowded and rough. Energies are electronic, with no zero-point energy unless they say so. The slab is Mo84, with its lowest 42 atoms held, in a cell of 1.20 nm² by 27.5 Å, with a dipole correction. Its k-mesh is 2×2 shifted for structures and 3×3 shifted for energies, which are extrapolated from a Gaussian smearing of 0.2 eV. Each energy had a search for lower electronic states. rev-vdW-DF2's also tested for a magnet, and the other methods have spin only where it found one. Wavenumbers are with the slab held still, so by the reduced mass the stretch of a bond to one of its atoms is too low, by up to about half where that atom is much the lighter. Reactants and products are each at their lowest found, and apart, from runs that aren't among those timed here. Atoms count as bonded within 1.22 times the sum of their covalent radii plus 0.1 Å, and hollows of different stacking aren't told apart.", "search": "The learned potential PET-MAD began 18 scans and 40 guesses with the bonds half made, and refined the lowest, which it also tried at 24 other places. Another learned potential climbed from 32 copies of the lowest tops. DFT tried 1 of the lowest paths, and a lower one may exist. Moves between sites and conformers are taken to be faster than the step. One calculator jumped between all these structures, which is the likely cause of any warning on its trajectory's energy.", "known_errors": ["Against 15 barriers of small molecules on Ru, Rh, Ir and NiAl, derived from measurements (three are those of functionals that match molecular beams, one of them RPBE), the mean absolute error was 0.41 eV (46% of the mean size) in rev-vdW-DF2, 0.50 (55%) in r²SCAN+rVV10, 0.35 (39%) in optB88-vdW and 0.16 (18%) in RPBE. On average rev-vdW-DF2 put the 7 from the gas 0.56 eV (77%) too low, the 5 splittings on the surface 0.29 eV (31%) too low and the 3 recombinations 0.28 eV (22%) too high. In rev-vdW-DF2, 29 differences between them of over 0.2 eV (0.87 on average) were 58% off, and 86% had the right sign. So rev-vdW-DF2 missed our pass mark (0.2 eV and 25%, with differences under 50% off and 85% right in sign). RPBE met it. Trends between faces are barely tested. No measured case had a halogen, a precursor or a large ligand, or was on Mo or a silicide.", "A random 162 steps were searched again on PET-MAD alone, about three times as hard and from another seed. In rev-vdW-DF2 its top was over 0.1 eV lower (about 14% of a typical barrier) in 24, and that much higher in 11. Only 10 of the lower ones were converged saddles that lead to the products, and those were at most 0.5 eV lower.", "As a test of the program alone, VASP made r²SCAN+rVV10 single points on the same structures for 1099 steps of smaller fragments without spin. Its barriers differed from our DFT code's by a mean 0.004 eV (0.6% of their mean size), and by at most 0.03."], "outcome": "The top is a saddle that was converged on DFT's forces, with a negative curvature along its mode. DFT relaxations from its two sides gave the structures before and after it. Those could stop at 0.05 eV/Å, so either may be a shelf and no true minimum.", "top_above_the_reactants_eV": {"rev-vdW-DF2": 0.23, "r²SCAN+rVV10": 0.23, "optB88-vdW": 0.25, "RPBE": 0.23, "range": "0.02 eV, 9% of their mean size (0.02 eV without RPBE)"}, "reaction_energy_eV": {"rev-vdW-DF2": -0.13, "r²SCAN+rVV10": -0.16, "optB88-vdW": -0.14, "RPBE": -0.18, "range": "0.05 eV, 33% of their mean size (0.03 eV without RPBE)", "signs": "agree"}, "rates": {"about": "By transition-state theory, at kT/h over the highest in free energy of the top and the two sides, with no tunnelling, diffusion or count of equivalent paths. Where two fragments meet, a constant is per site, and is to be multiplied by both coverages. The adsorbate's atoms vibrate harmonically on a rigid slab, with imaginary modes and those under 50 cm⁻¹ raised to that, which understates the entropy of what is loosely bound.", "°C": [200, 300, 400], "forward": {"rev-vdW-DF2_zero_point_change_to_the_top_eV": -0.1, "rev-vdW-DF2_prefactor_over_the_top_at_300_°C_per_s": "9.5e+12", "log10_rate_constant_per_s": {"rev-vdW-DF2": [11.5, 11.8, 12.0], "r²SCAN+rVV10": [11.5, 11.8, 12.0], "optB88-vdW": [11.3, 11.7, 11.9], "RPBE": [11.5, 11.8, 12.0], "range": [0.2, 0.1, 0.1], "range_without_RPBE": [0.2, 0.1, 0.1]}}, "backward": {"rev-vdW-DF2_zero_point_change_to_the_top_eV": -0.04, "rev-vdW-DF2_prefactor_over_the_top_at_300_°C_per_s": "6.4e+12", "log10_rate_constant_per_s": {"rev-vdW-DF2": [9.4, 10.0, 10.5], "r²SCAN+rVV10": [9.0, 9.7, 10.2], "optB88-vdW": [9.1, 9.8, 10.3], "RPBE": [8.9, 9.6, 10.1], "range": [0.5, 0.4, 0.4], "range_without_RPBE": [0.4, 0.3, 0.3]}}}, "in_rev-vdW-DF2": {"apart": {"BHN(CH3)2*": "B to 4 Mo; H to 1 Mo; N to 1 Mo", "BN(CH3)2*": "B to 4 Mo; N to 1 Mo", "H*": "H to 2 Mo"}, "along_the_path": {"before": {"eV_against_the_top_on_the_structures_mesh": -0.22, "parting_B1–H2_Å": 1.33, "bonded": "B to 4 Mo; H to 1 Mo; N to 1 Mo"}, "top": {"eV_against_the_top_on_the_structures_mesh": 0.0, "parting_B1–H2_Å": 1.71, "bonded": "B to 4 Mo; H to 2 Mo; N to 1 Mo"}, "after": {"eV_against_the_top_on_the_structures_mesh": -0.29, "parting_B1–H2_Å": 2.96, "bonded": "B to 4 Mo; H to 2 Mo; N to 1 Mo"}}, "at_the_top": {"bonds_to_the_slab_Å": {"B1–Mo(s)": [2.29, 2.29, 2.4, 2.41], "H2–Mo(s)": [1.88, 2.17], "N3–Mo(s)": [2.32]}, "own_bonds_Å": {"B1–N3": 1.5, "N3–C4": 1.48, "N3–C8": 1.47}, "bader_charge_e": -0.84, "bader_charges_e": {"B1": 0.29, "N3": -1.39, "C4": 0.29, "C8": 0.3}, "work_function_eV": {"clean": 4.27, "with_it": 3.75}, "d_band_centre_of_the_bonded_atoms_when_clean_eV": -0.18, "largest_move_of_a_slab_atom_Å": 0.13, "wavenumbers_cm-1": "613i 84 100 115 180 210 227 258 344 437 451 512 580 815 974 1007 1070 1108 1131 1221 1323 1362 1393 1405 1420 1433 1442 2801 2901 2910 2973 2978 3011", "structure_Å": "B1 0.00 0.00 0.65; H2 -1.63 0.27 1.08; N3 0.83 0.35 1.86; C4 0.99 -0.73 2.86; H5 0.06 -0.83 3.46; H6 1.82 -0.49 3.54; H7 1.18 -1.68 2.36; C8 0.60 1.62 2.56; H9 1.42 1.83 3.27; H10 -0.36 1.58 3.12; H11 0.57 2.45 1.84; Mo(s) -0.12 0.66 -1.54; Mo(s) 0.72 -1.84 -0.71; Mo(s) 2.34 0.21 0.10; Mo(s) -1.79 -1.29 0.04; Mo(s) -2.65 1.13 -0.63"}}, "run_times": ["a search for a fragment's poses with the learned potential PET-MAD (95 atoms): 520 s on 16 vCPUs (Intel Xeon).", "a search for a step's saddles with the learned potential PET-MAD (95 atoms): 337 s on 16 vCPUs (Intel Xeon).", "rev-vdW-DF2 search for a saddle and its ends in our DFT code, with the learned potential PET-MAD choosing the steps (95 atoms): 634 s on 16 vCPUs (AMD EPYC).", "rev-vdW-DF2 relaxation of a slab in our DFT code (84 atoms): 71 s on 16 vCPUs (Intel Xeon).", "rev-vdW-DF2 single point on a slab in our DFT code, with a search for lower electronic states, 2 runs (84 atoms): 73 to 595 s each on 16 vCPUs (AMD EPYC, Intel Xeon).", "r²SCAN+rVV10 single point on a slab in our DFT code, with a search for lower electronic states, 2 runs (84 to 95 atoms): 220 to 286 s each on 16 vCPUs (AMD EPYC).", "optB88-vdW single point on a slab in our DFT code, with a search for lower electronic states, 2 runs (84 to 95 atoms): 70 to 201 s each on 16 vCPUs (AMD EPYC, Intel Xeon).", "RPBE single point on a slab in our DFT code, with a search for lower electronic states, 2 runs (84 to 95 atoms): 80 to 91 s each on 16 vCPUs (AMD EPYC, Intel Xeon).", "searches for saddles and their ends with a learned potential, and not DFT (95 atoms): 29 s on one shared H100.", "a run of our DFT code that needed more memory (95 atoms): 832 s on 16 vCPUs (Intel Xeon).", "rev-vdW-DF2 single point on a slab in our DFT code, with a search for lower electronic states (95 atoms): 302 s on 32 vCPUs (AMD EPYC).", "rev-vdW-DF2 force constants of an adsorbate by finite differences in our DFT code, 2 runs (95 atoms): 932 to 1,015 s each on 16 vCPUs (AMD EPYC, Intel Xeon)."]}